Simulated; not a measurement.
{"formula": "Ni2MnSbO6", "space_group": "P1", "property": "magnetic ordering temperature, exchange couplings and magnons", "method": {"name": "r²SCAN+U (U = 2.4 eV on Ni and 1.7 eV on Mn) fit to collinear orders' energies, with a classical Monte Carlo", "program": "The DFT code and UppASD 6.0.2", "known_error": "On oxides and fluorides with a U it was mostly too low, and came within a quarter of the measured ordering temperature for 7 of 9 in our first test but only 1 of 11 in a second, where it gave 0.1 to 2 times the measured one, and it was far too high for a ferromagnetic iodide."}, "notes": ["The couplings are from the energies of collinear orders, with the relaxed crystal held. 27 runs were made, in cells of up to 20 atoms. The k-meshes have 48 to 100 points.", "In a ferrimagnet the Curie–Weiss temperature describes only the susceptibility far above the transition, and says little about the transition itself.", "The Curie–Weiss temperature is much rougher than an ordering temperature, and can have the wrong sign where couplings compete.", "A coupling's neighbours are the number of such pairs that an atom of its first site has, on average.", "With a U the couplings and magnons may still be too strong. Classical spins order too low, which can hide that in the temperature.", "An element's sites are numbered as they come in the structure.", "The values leave out spin–orbit coupling.", "The remaining notes are on the crystal's structure and ground state.", "In our tests on oxides, the gap in r²SCAN with a U missed measured ones by 0.5 eV on average, and was about as often too wide as too narrow.", "r²SCAN+U can choose the wrong magnetic order, or give one to a crystal that really has none."], "caution": "Some of these results are doubtful; see the notes after them.", "values": {"curie_temperature_K": 54, "mean_field_temperature_K": 84, "curie_weiss_temperature_K": -39, "model_keeps_the_order": true, "magnon_bandwidth_meV": 27, "spin_wave_stiffness_meV_Å2": 44, "exchange_stiffness_pJ_per_m": 0.67, "mean_spins_with_what_they_induce_μB": {"Ni1": 2.0, "Ni2": 2.0, "Mn": 4.0}, "chief_couplings": [{"pair": "Ni1–Mn", "distance_Å": 2.98, "neighbours": 1, "spins": "parallel", "J_meV": 3.84}, {"pair": "Ni1–Mn", "distance_Å": 4.09, "neighbours": 1, "spins": "parallel", "J_meV": 1.15}, {"pair": "Ni2–Mn", "distance_Å": 3.42, "neighbours": 1, "spins": "opposed", "J_meV": -3.74}, {"pair": "Ni2–Mn", "distance_Å": 3.47, "neighbours": 1, "spins": "opposed", "J_meV": -7.04}, {"pair": "Ni2–Mn", "distance_Å": 3.54, "neighbours": 1, "spins": "opposed", "J_meV": -2.55}, {"pair": "Ni1–Ni2", "distance_Å": 3.69, "neighbours": 1, "spins": "opposed", "J_meV": -5.56}, {"pair": "Ni1–Ni2", "distance_Å": 3.73, "neighbours": 1, "spins": "opposed", "J_meV": -3.83}, {"pair": "Ni1–Ni2", "distance_Å": 3.83, "neighbours": 1, "spins": "opposed", "J_meV": -1.66}, {"pair": "Ni1–Ni2", "distance_Å": 3.93, "neighbours": 1, "spins": "opposed", "J_meV": -2.56}]}, "structure": {"cell": {"a": 5.043, "b": 5.126, "c": 5.401, "alpha": 62.68, "beta": 89.71, "gamma": 61.68}, "sites": [["Ni", "1a", 0, 0, 0], ["Ni", "1a", 0.4916, 0.0123, 0.4902], ["Mn", "1a", 0.2902, 0.4225, 0.884], ["Sb", "1a", 0.7953, 0.4123, 0.3935], ["O", "1a", 0.0828, 0.2347, 0.1799], ["O", "1a", 0.1891, 0.2351, 0.6849], ["O", "1a", 0.4075, 0.5149, 0.177], ["O", "1a", 0.5758, 0.5197, 0.6834], ["O", "1a", 0.7077, 0.8798, 0.2036], ["O", "1a", 0.8881, 0.9364, 0.6721]], "relaxed_in": "r²SCAN+U (U = 2.4 eV on Ni and 1.7 eV on Mn)", "starting_structure": "a calculated one from the Alexandria database"}, "ground_state": {"method": "r²SCAN+U", "program": "dft", "energy_above_hull_meV_per_atom": 34, "magnetic_order": "ferrimagnetic"}, "notes_on_the_results": {"notes": ["They are fitted to E = −Σ J e·e over pairs of unit vectors, so a positive J favours parallel spins. There are 16 couplings, out to 5.0 Å, which take in those of longer bonds. Of the couplings, 7 are too small to tell from none, and taken as none. The fit has no separate term for one bond within that reach, at 5.04 Å, so its coupling is either missing or taken in by others. The fit misses the energies by 0.55 meV per spin, where those energies span 18 meV per spin. So large a misfit could hide weak couplings that matter, so the results are rough.", "All of one atom's couplings add up to: Ni1 +18.6, Ni2 +26.9, Mn +18.3 meV. In such a sum each counts as positive where it favours this order. In the model, parallel spins lie 18 meV per spin above this order, with the structure held.", "In the model this order is stable against every small turn, so no spiral, canting or other order lies lower.", "The magnons are from linear spin-wave theory without anisotropy. Their stiffness is the geometric mean of three principal values that run from 25 to 72 meV Å².", "With the same couplings, quantum spins that all had one S would have mean-field and Curie–Weiss temperatures (S + 1)/S times as large as these classical ones. But the model's moments differ in size, and if the real spins do too, no such factor holds."]}, "run_times": {"this_property": ["r²SCAN+U single point, 4 runs (10 atoms, 100 k-points, spin-polarised): 37 to 39 s each on 4 vCPUs (AMD EPYC), summing to 2.5 min.", "r²SCAN+U single point, 23 runs (20 atoms, spin-polarised): from 11 s (48 k-points) to 21 s (60 k-points) on 16 vCPUs (AMD EPYC), summing to 6.0 min.", "UppASD, classical Heisenberg Monte Carlo temperature scan with the model's ground state and spin waves (3 spins and 9 couplings per cell, supercells of some thousands of spins): 22 s on 16 vCPUs (AMD EPYC).", "Together these used 1.9 vCPU-hours."]}}